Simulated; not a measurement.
{"formula": "La2O2(O2)", "space_group": "Amm2", "property": "infrared spectrum", "method": {"name": "r²SCAN, from the harmonic vibrations at Γ and the Born charges", "program": "dft", "known_error": "In our tests of r²SCAN on 200 measured infrared and Raman lines of 41 crystals, half of the frequencies were within 1.6% and nine in ten within 7%, soft ones worst, but no intensity was compared with a measurement."}, "notes": ["Only a few kinds of bond are examined in naming a mode's motion, so it may also stretch others.", "The lines are at their harmonic, transverse frequencies. Stability away from Γ wasn't calculated. Intensities are areas, averaged over directions and for a mole of the formula as it's written. A relative one has the largest as 100, and is null where symmetry forbids the line. Brackets give the direction of the field that is absorbed. Only the main shares of the kinetic energy are given.", "The remaining notes are on the crystal's structure and ground state.", "The gap in r²SCAN is typically 20 to 30% too narrow, by our tests."], "values": {"infrared_active_lines": 14, "strongest_line_cm-1": 319, "its_intensity_km_per_mol": 1158, "total_intensity_km_per_mol": 4088, "highest_polar_longitudinal_frequency_cm-1": 843, "lines": [{"frequency_cm-1": 109, "symmetry": "B2 (∥ b)", "relative_intensity": 1, "raman_active": true, "kinetic_energy": "La 97%"}, {"frequency_cm-1": 138, "symmetry": "B1 (∥ a)", "relative_intensity": 10, "raman_active": true, "kinetic_energy": "La 66%, O 34%"}, {"frequency_cm-1": 144, "symmetry": "B1 (∥ a)", "relative_intensity": 3, "raman_active": true, "kinetic_energy": "O 61%, La 39%"}, {"frequency_cm-1": 194, "symmetry": "B2 (∥ b)", "relative_intensity": 51, "raman_active": true, "kinetic_energy": "O 85%", "motion": "shifts O₂ groups"}, {"frequency_cm-1": 198, "symmetry": "A1 (∥ c)", "relative_intensity": 43, "raman_active": true, "kinetic_energy": "O 65%, La 35%", "motion": "shifts O₂ groups"}, {"frequency_cm-1": 224, "symmetry": "A1 (∥ c)", "relative_intensity": 16, "raman_active": true, "kinetic_energy": "La 79%, O 21%"}, {"frequency_cm-1": 261, "symmetry": "A2", "relative_intensity": null, "raman_active": true, "kinetic_energy": "O 100%", "motion": "turns O₂ groups"}, {"frequency_cm-1": 283, "symmetry": "B1 (∥ a)", "relative_intensity": 22, "raman_active": true, "kinetic_energy": "O 96%", "motion": "turns O₂ groups"}, {"frequency_cm-1": 293, "symmetry": "B2 (∥ b)", "relative_intensity": 74, "raman_active": true, "kinetic_energy": "O 93%"}, {"frequency_cm-1": 312, "symmetry": "A1 (∥ c)", "relative_intensity": 0, "raman_active": true, "kinetic_energy": "O 100%"}, {"frequency_cm-1": 319, "symmetry": "B1 (∥ a)", "relative_intensity": 100, "raman_active": true, "kinetic_energy": "O 91%", "motion": "stretches La–O"}, {"frequency_cm-1": 406, "symmetry": "B2 (∥ b)", "relative_intensity": 0, "raman_active": true, "kinetic_energy": "O 100%"}, {"frequency_cm-1": 456, "symmetry": "B1 (∥ a)", "relative_intensity": 0, "raman_active": true, "kinetic_energy": "O 100%", "motion": "stretches La–O"}, {"frequency_cm-1": 467, "symmetry": "A1 (∥ c)", "relative_intensity": 29, "raman_active": true, "kinetic_energy": "O 96%"}, {"frequency_cm-1": 841, "symmetry": "A1 (∥ c)", "relative_intensity": 2, "raman_active": true, "kinetic_energy": "O 100%", "motion": "stretches O–O"}]}, "structure": {"cell": {"a": 4.305, "b": 3.748, "c": 11.523}, "sites": [["La", "2a", 0, 0, 0], ["La", "2b", 0.5, 0, 0.2851], ["O", "2a", 0, 0, 0.3729], ["O", "2b", 0.5, 0, 0.9111], ["O", "4c", 0.1735, 0, 0.6491]], "relaxed_in": "r²SCAN", "starting_structure": "a calculated one from the Alexandria database"}, "ground_state": {"method": "r²SCAN", "program": "dft", "energy_above_hull_meV_per_atom": 69, "magnetic_order": "none"}, "notes_on_the_results": {"notes": ["By symmetry, the optical modes are A2, seen in Raman spectra alone; and 5A1 + 5B1 + 4B2, seen in both Raman and infrared spectra.", "The Born charges, as means over directions and each element's atoms, are 4.04 for La and −2.02 for O. A line's dipole needn't follow from the mean Born charges, since their principal values run from −3.13 to −0.76 for O.", "The remaining notes are on the crystal's structure and ground state.", "The crystal lies 69 meV per atom above another structure of this formula, one built by analogy with a form of NdO₂, in space group C2/m."]}, "run_times": {"this_property": ["r²SCAN DFPT Γ-point phonons, permittivity and Born charges with their ground state (6 atoms, 120 k-points, further k-points of its own for the field's response): 12 s on 16 vCPUs (Intel Xeon)."]}}